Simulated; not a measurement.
{"formula": "NbCoNiRh", "space_group": "Pmmm", "property": "magnetocrystalline anisotropy and orbital moments", "method": {"name": "r²SCAN with spin–orbit coupling, in the projected form, by second variation, summed by tetrahedra", "program": "dft", "known_error": "On 20 ferromagnetic metals in our tests, given their measured structures and orders, it had the measured easy direction for 16 and the anisotropy constant within a factor of two for 10, but another order can reverse its sign. r²SCAN has no unique form for spins that can tilt. On 60 random magnets with small cells, in the DFT code but with smearing, older PAW data and coarser k-meshes, the spin–orbit part in its multicollinear form, which we trust less, differed from the projected form's by a median of 21%, and had the other sign for 6. In the projected form, second variation came within 10% of self-consistent runs for 56 of the 58 of those that had both."}, "notes": ["The anisotropy is for 0 K, and includes the dipolar energy. We haven't tested the orbital moments against measurements.", "The remaining notes are on the crystal's structure and ground state.", "r²SCAN puts the magnetic metals Cr, Fe and Co too low in energy beside many of their compounds, so one that has been made can seem unstable, most of all where that element is among its competing phases.", "r²SCAN can give a metal moments that are too large, or that the real one lacks, and can choose the wrong order."], "values": {"anisotropy_constant_MJ_per_m3": 0.19, "anisotropy_energy_meV_per_magnetic_atom": 0.061, "easy_axis": "c", "hard_axis": "a", "direction_is_clear_of_the_k_point_error": true, "spin_magnetisation_T": 0.19, "orbital_moments_μB": {"spins along c": {"Nb": -0.006, "Co": 0.048, "Ni": 0.01, "Rh": 0.01}, "spins along b": {"Nb": -0.006, "Co": 0.048, "Ni": 0.007, "Rh": 0.009}}}, "structure": {"cell": {"a": 3.669, "b": 3.73, "c": 3.77}, "sites": [["Nb", "1a", 0, 0, 0], ["Co", "1f", 0.5, 0.5, 0], ["Ni", "1g", 0, 0.5, 0.5], ["Rh", "1d", 0.5, 0, 0.5]], "relaxed_in": "r²SCAN", "starting_structure": "a calculated one from the Alexandria database"}, "ground_state": {"method": "r²SCAN", "program": "dft", "energy_above_hull_meV_per_atom": 19, "magnetic_order": "ferromagnetic"}, "notes_on_the_results": {"notes": ["Spin–orbit coupling is added to the collinear state by second variation. In r²SCAN the spin moments within atomic spheres are Nb −0.26, Co 1.09, Ni 0.17, Rh 0.11 μB.", "The easiest direction is c. Spins along b cost 0.061 meV per magnetic atom more, and along a, the hardest, 0.120. The barrier between the first two is K = 0.190 MJ/m³, to within about 0.022 from the k-points and how they are summed.", "In meV per magnetic atom, the energy along b less that along c is made of +0.050 from spin–orbit coupling in second variation with smearing, +0.004 from removing the smearing and +0.007 from the dipolar fields between the atoms (without a sample's shape). Half the change in each element's spin–orbit energy is Nb −0.043, Co +0.011, Ni −0.033, Rh +0.111. That splits what two elements cause together equally between them, and would add up to the first part if second order were exact.", "Orbital moments are means over a site's atoms, projected on orthogonalised (Löwdin) atomic orbitals, in second variation, and positive where parallel to the atom's spin.", "The anisotropy field 2|K|/M would be 2.49 T and the hardness 2.55, but no field, magnetic hardness or energy product is given as a value where μ₀M is under 0.2 T.", "The dipolar part is summed over the spin density of the run without spin–orbit coupling. It leaves out each atom's field on itself, taking an atom to be all the points that lie nearest to it.", "In its projected form, r²SCAN sees the spin density only along the direction that is being tested, so a tilt of the spins away from that direction has no exchange field.", "The finest k-mesh has 5,488 points. The directions' energies are summed on it by tetrahedra, which have no smearing but converge more slowly with the k-mesh. The density, the spin and orbital moments and the elements' shares have a Gaussian smearing of 0.1 eV. The PAW data and the cutoff, of 561 eV, are the defaults of the DFT code."]}, "run_times": {"this_property": ["r²SCAN single point (4 atoms, 686 k-points, spin-polarised): 14 s on 4 vCPUs (Intel Xeon).", "NumPy and SciPy, dipolar sum over the spin density: 2 s on 4 vCPUs (Intel Xeon).", "r²SCAN single point with force-theorem magnetic anisotropy, continued from the converged state (4 atoms, 686 k-points, 5,488-point k-mesh for the non-self-consistent bands, spin-polarised): 1.8 min on 4 vCPUs (Intel Xeon).", "Together these used 8.1 vCPU-minutes."]}}